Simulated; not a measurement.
{"formula": "ZnVF5", "space_group": "C2/c", "property": "magnetic ground state among collinear orders", "method": {"name": "r²SCAN+U (U = 1 eV on V)", "program": "dft", "known_error": "On oxides and halides with a U in our tests, it told rightly whether a magnet has a net moment or is an antiferromagnet in 158 of 184, missed measured ordered moments by 0.3 μB on average, and gave an order to 10 of 11 that really have none. Its competing phases and elements may have used any of our builds. Put on one zero, their energies agreed within 0.13 meV per atom in nine of ten, but about one magnetic run in fifty ended in another state."}, "notes": ["The moments are spins alone, and a site's is that within a sphere whose radius is about 0.4 of its atom's shortest bond.", "In our tests on five chlorides and bromides, the gap in r²SCAN with a U was up to 1.5 eV too narrow. We have tested no fluoride, whose gap may be several eV too narrow."], "caution": "Some of these results are doubtful; see the notes after them.", "structure": {"cell": {"a": 8.519, "b": 6.127, "c": 7.487, "beta": 116.63}, "sites": [["Zn", "4e", 0, 0.4689, 0.25], ["V", "4a", 0, 0, 0], ["F", "4e", 0, 0.1215, 0.25], ["F", "8f", 0.0269, 0.3015, 0.9555], ["F", "8f", 0.247, 0.0417, 0.6383]], "relaxed_in": "r²SCAN+U (U = 1 eV on V)", "starting_structure": "a calculated one from the Materials Project"}, "values": {"magnetic_order": "antiferromagnetic", "kind_of_order_is_decided_in_this_method": true, "net_moment_μB_per_formula_unit": 0.0, "site_moments_μB": {"V": [1.52, -1.52]}, "list_of_orders": [{"order": "spins opposed in all of the V–V pairs at 3.74 Å, none at 5.22 Å and all at 5.25 Å", "energy_meV_per_magnetic_atom": -1.1}, {"order": "the ground state's order (spins opposed in all of the V–V pairs at 3.74 Å, all at 5.22 Å and none at 5.25 Å)", "energy_meV_per_magnetic_atom": -1.0}, {"order": "spins opposed in all of the V–V pairs at 3.74 Å, half at 5.22 Å and half at 5.25 Å", "energy_meV_per_magnetic_atom": -0.9}, {"order": "spins opposed in half of the V–V pairs at 3.74 Å, half at 5.22 Å and none at 5.25 Å", "energy_meV_per_magnetic_atom": -0.5}, {"order": "parallel spins", "energy_meV_per_magnetic_atom": 0}]}, "ground_state": {"method": "r²SCAN+U", "program": "dft", "energy_above_hull_meV_per_atom": 35}, "notes_on_the_results": {"notes": ["By their coarse meshes of k-points, the list's energies can be several meV off.", "In a separate calculation of its elastic constants at 0 K, a strain lowered the structure's energy, so it came out mechanically unstable. These values are for it undistorted.", "Spins are opposed in all of the V–V pairs at 3.74 Å and in all at 5.22 Å. The spins form alternating (001) layers, 3.3 Å apart.", "This is the lowest state found from nine collinear starts. The list's distances and energies, per V, are from rougher runs with fewer k-points, on the structure relaxed from parallel spins. With the full k-points, and relaxed only where that promised a gain, this state lies 1.0 meV per V below parallel spins. Relaxing this order promised next to no gain, so its structure is the one to which the parallel start relaxed. The order that is lowest in the list has no final run to set against this one, so the pattern of the opposed spins is in doubt. The list leaves out further states, from −0.2 up.", "The electrons with a U may settle in several states, and this is the lowest that a search found in this cell."]}}